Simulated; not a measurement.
{"formula": "H4B2O4", "space_group": "P2_1/c", "property": "relaxed structure and ground state", "method": {"name": "r²SCAN+D4", "program": "dft", "in_general": "The crystal is relaxed with density functional theory in a plane-wave PAW code, using r²SCAN+D4, with spin. That is r²SCAN, a meta-GGA functional, with the D4 correction for dispersion forces. DFT starts from a learned potential's guess (PET-MAD or PET-OMat) where that lies near the starting structure, and from the starting structure too where the guess goes far. A few collinear magnetic orders are tried wherever a moment survives, and the relaxation keeps the starting symmetry unless such an order lowers it. All this is at 0 K, for perfectly ordered crystals, without zero-point energy, spin–orbit coupling or a Hubbard U. D4 adds an attraction between pairs of atoms, whose strength goes by their elements, their numbers of neighbours and their estimated charges, and a term for triples. For many elements the pairs' strength can change abruptly with the number of neighbours, which put steps of up to 40 meV per atom in the energies of their measured crystals as we scaled the cells. Such steps turned up with Be, Na, Mg, K, Ca, Cr, Mn, Fe, Co, Ni, Rb, Sr, Tc, Ru, Pd, In, Sn, Cs, Ba, Eu, Re, Os, Tl and Pb, though seldom with some of them. Smaller ones, of up to about 7 meV per atom, also turned up with some of the other elements, most often Mo and W."}, "notes": ["Its formula, as written here, counts as 2 formula units."], "values": {"volume_Å3_per_atom": 8.6, "density_g_per_cm3": 1.73, "formation_energy_eV_per_atom": -1.434, "band_gap_eV": 5.19, "least_direct_gap_eV": 5.2, "magnetic_order": "none"}, "structure": {"cell": {"a": 7.205, "b": 7.623, "c": 6.883, "beta": 114.53}, "sites": [["H", "4e", 0.0658, 0.2013, 0.0605], ["H", "4e", 0.2036, 0.5647, 0.6992], ["H", "4e", 0.3333, 0.6192, 0.3468], ["H", "4e", 0.3793, 0.1607, 0.8832], ["B", "4e", 0.0796, 0.5766, 0.0856], ["B", "4e", 0.4242, 0.0824, 0.423], ["O", "4e", 0.0537, 0.7456, 0.5614], ["O", "4e", 0.2465, 0.0561, 0.2447], ["O", "4e", 0.2491, 0.5222, 0.2588], ["O", "4e", 0.4777, 0.2467, 0.9777]], "relaxed_in": "r²SCAN+D4", "starting_structure": "a measured one from the Crystallography Open Database", "before_relaxation": {"space_group": "P2_1/c", "cell": {"a": 7.409, "b": 7.666, "c": 7.042, "beta": 116.04}, "sites": [["H", "4e", 0.048, 0.211, 0.042], ["H", "4e", 0.208, 0.546, 0.708], ["H", "4e", 0.328, 0.605, 0.334], ["H", "4e", 0.392, 0.176, 0.901], ["B", "4e", 0.08, 0.5763, 0.0839], ["B", "4e", 0.4235, 0.0816, 0.4243], ["O", "4e", 0.0537, 0.7468, 0.5591], ["O", "4e", 0.2462, 0.0551, 0.2479], ["O", "4e", 0.2498, 0.5226, 0.2543], ["O", "4e", 0.4758, 0.2485, 0.9797]]}}, "measured": ["Measured at an unlisted temperature: a = 7.409 Å, b = 7.666 Å, c = 7.042 Å and β = 116.04° (Baber et al., New Journal of Chemistry, 2003; COD 7050579). The relaxed volume is 4.3% smaller. In the measured cell, the relaxed fractional coordinates put every atom but H within 0.04 Å of its measured place, and every H within 0.17 Å. A measured place of H is often rough, above all where it was found with X-rays, which hardly see H and put it too near the atom that it is bonded to."], "notes_on_the_results": {"notes": ["Relaxed H₄B₂O₄ (its formula unit is taken as H₂BO₂): space group P2_1/c, 40 atoms in the primitive cell, 8.60 Å³ per atom, 1.73 g/cm³", "Neighbours: H1 and H2 have 1 O at 0.98 Å, and face 1 O at 1.77 to 1.78 Å (O–H···O 161 to 162°). H3 and H4 have 1 O at 0.99 Å, and face 1 O at 1.70 Å (O–H···O 166 to 167°). B1 and B2 have 2 O at 1.37 Å (116° apart) and 1 B at 1.71 to 1.72 Å. O1, O2, O3 and O4 have 1 H at 0.98 to 0.99 Å and 1 B at 1.37 Å.", "The strongest bonds, judged by their lengths, form separate H₄B₂O₄ groups, and the shortest contact between those is H–O at 1.70 Å. Between atoms other than H it is O–O at 2.67 Å.", "DFT ends in this structure both from the starting structure and from a learned potential's guess.", "Formation energy: −1.434 eV per atom, from H₂ molecules, α-rhombohedral B (space group R-3m) and O₂ molecules.", "Magnetism: no moments survive from a start with parallel spins.", "Band gap (r²SCAN+D4): 5.19 eV, indirect, from a point near k = (0.17, 0, −0.38) to Γ. The least direct gap is 5.20 eV, at Γ. Here k is in the reciprocal axes of the conventional cell."]}, "run_times": {"this_calculation": ["The learned potential PET-MAD, first guess at the structure, which DFT may not use (40 atoms): 18 s on 4 vCPUs (AMD EPYC).", "r²SCAN+D4 single point, 2 runs (40 atoms, 36 k-points, spin-polarised): 11 to 15 s each on 16 vCPUs (Intel Xeon).", "r²SCAN+D4 relaxation, 4 runs (40 atoms): from 5 s (16 k-points, 7 steps) to 9 s (36 k-points, 10 steps) on 16 vCPUs (AMD EPYC), summing to 27 s.", "r²SCAN+D4 single point with band energies, 2 runs (40 atoms, 36 k-points): 3 s (bands at 15 k-points) and 18 s (bands at 89 k-points) on 16 vCPUs.", "Together these used 21 vCPU-minutes."]}}